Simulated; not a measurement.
{"formula": "NiCr3P6Te2O24", "space_group": "P1", "property": "orbital make-up of the electronic states", "method": {"name": "r²SCAN+U (U = 2.4 eV on Ni and 1 eV on Cr), with Löwdin's projections of the states", "program": "our DFT code", "known_error": "In our tests on eleven compounds of Cr to Ni, VASP's U, which acts on other orbitals than our DFT code's, gave the d states 1 to 9 points more of the valence edge, in one made the lowest empty state another band's, and moved the d states' centre up by up to 0.4 eV and the anion's p down by up to 0.6 in the five where those were compared, while another choice of orbitals often changes a share by 10 to 60% of itself."}, "notes": ["Our DFT code projects the states on free atoms' orbitals, made orthogonal by Löwdin's method, and our own script averages over energy, so counts and shares are approximate.", "A shell's centre is the mean energy of the middle 80% of its filled states, over all its element's atoms, and its marks are the means around their 10% and 90% points. Its count includes its share of the bonds, so a formally empty shell has one too.", "What a shell has below the lowest energy that is counted, as in the 2s bands of N, O and F, is left out, so its count can be short.", "Energies are from the valence-band top, and states are counted down to −12 eV, or −17 for Te 5s. A shell may have gaps between its marks, so its centre is a mean and needn't be a level. Weight in a distant band can pull a mark far out, and the centre too.", "The U lowers the filled states of the shell that it acts on and raises the empty ones, so these figures depend on its size.", "The shares of the highest filled and the lowest empty state are means over any states that are degenerate with them. Those within 0.3 eV can differ, since a flatter band nearby can outweigh that state.", "The rest of the states lies in shells that aren't named, such as most elements' outer s, or in no orbital, as between the atoms. Most metals' empty p shells aren't projected on, so their neighbours' counts and shares take in part of that weight.", "These states are calculated without spin–orbit coupling, which would split Te 5p.", "The remaining notes are on the crystal's structure and ground state.", "In our tests on oxides, the gap in r²SCAN with a U missed measured ones by 0.5 eV on average, and was about as often too wide as too narrow.", "With spin–orbit coupling a gap in r²SCAN+U is usually too narrow, so it needn't be nearer the real one than the gap without.", "r²SCAN+U can choose the wrong magnetic order, or give one to a crystal that really has none."], "caution": "The crystal's structure or ground state is in some doubt; see the notes after the results.", "values": {"filled_shells": {"Ni 3d": {"electrons_per_atom": 8.2, "centre_eV": -2.91, "lower_mark_eV": -5.9, "upper_mark_eV": -1.1}, "Cr 3d": {"electrons_per_atom": 4.0, "centre_eV": -2.59, "lower_mark_eV": -6.5, "upper_mark_eV": -0.5}, "P 3p": {"electrons_per_atom": 1.0, "centre_eV": -6.0, "lower_mark_eV": -7.7, "upper_mark_eV": -2.9}, "Te 5s": {"electrons_per_atom": 1.7, "centre_eV": -10.43, "lower_mark_eV": -13.2, "upper_mark_eV": -3.2}, "Te 5p": {"electrons_per_atom": 2.0, "centre_eV": -5.06, "lower_mark_eV": -9.2, "upper_mark_eV": -0.2}, "O 2p": {"electrons_per_atom": 5.0, "centre_eV": -3.98, "lower_mark_eV": -7.6, "upper_mark_eV": -1.4}}, "shares_within_0.3_eV_of_the_valence_band_top_percent": {"Te 5p": 53, "O 2p": 36, "Cr 3d": 7, "the rest": 3}, "shares_within_0.3_eV_of_the_conduction_band_bottom_percent": {"Te 5p": 71, "O 2p": 22, "Cr 3d": 3, "the rest": 3}, "shares_of_the_highest_filled_state_percent": {"Te 5p": 49, "O 2p": 36, "Cr 3d": 11, "the rest": 3}, "shares_of_the_lowest_empty_state_percent": {"Te 5p": 71, "O 2p": 21, "Cr 3d": 3, "P 3p": 1, "the rest": 3}, "other_spins_edge_below_the_valence_band_top_eV": 0.42, "other_spins_edge_above_the_conduction_band_bottom_eV": 0.28, "top_and_bottom_have_opposite_spins": true}, "structure": {"cell": {"a": 8.428, "b": 8.441, "c": 8.728, "alpha": 61.32, "beta": 62.02, "gamma": 60.13}, "sites": [["Ni", "1a", 0, 0, 0], ["Cr", "1a", 0.2911, 0.3028, 0.1046], ["Cr", "1a", 0.5023, 0.5091, 0.4824], ["Cr", "1a", 0.7999, 0.7982, 0.5891], ["P", "1a", 0.1299, 0.691, 0.7733], ["P", "1a", 0.1868, 0.6121, 0.2889], ["P", "1a", 0.4138, 0.1146, 0.7849], ["P", "1a", 0.6027, 0.9144, 0.2845], ["P", "1a", 0.6921, 0.4092, 0.7754], ["P", "1a", 0.9037, 0.2018, 0.2738], ["Te", "1a", 0.1337, 0.1391, 0.5922], ["Te", "1a", 0.6603, 0.6415, 0.0678], ["O", "1a", 0.0444, 0.258, 0.2851], ["O", "1a", 0.0632, 0.9091, 0.7724], ["O", "1a", 0.1394, 0.5521, 0.9618], ["O", "1a", 0.1765, 0.7639, 0.1061], ["O", "1a", 0.258, 0.0631, 0.7721], ["O", "1a", 0.2586, 0.4065, 0.2815], ["O", "1a", 0.3222, 0.6723, 0.6264], ["O", "1a", 0.3362, 0.1469, 0.965], ["O", "1a", 0.341, 0.6211, 0.3321], ["O", "1a", 0.3995, 0.0584, 0.283], ["O", "1a", 0.4299, 0.2873, 0.6161], ["O", "1a", 0.5441, 0.3397, 0.9438], ["O", "1a", 0.5971, 0.9344, 0.7808], ["O", "1a", 0.6056, 0.7201, 0.283], ["O", "1a", 0.6182, 0.8718, 0.467], ["O", "1a", 0.6919, 0.4278, 0.5944], ["O", "1a", 0.7008, 0.3879, 0.2828], ["O", "1a", 0.7012, 0.5834, 0.7813], ["O", "1a", 0.7579, 0.9614, 0.1134], ["O", "1a", 0.8644, 0.0345, 0.4407], ["O", "1a", 0.9064, 0.2465, 0.7782], ["O", "1a", 0.9513, 0.1934, 0.0896], ["O", "1a", 0.9728, 0.694, 0.7327], ["O", "1a", 0.9979, 0.6327, 0.4451]], "relaxed_in": "r²SCAN+U (U = 2.4 eV on Ni and 1 eV on Cr)", "starting_structure": "a calculated one from the Alexandria database"}, "ground_state": {"method": "r²SCAN+U", "program": "our DFT code", "energy_above_hull_meV_per_atom": 92, "magnetic_order": "ferrimagnetic", "kind_of_order_is_decided_in_this_method": false}, "notes_on_the_results": {"notes": ["The remaining notes are on the crystal's structure and ground state.", "The crystal's relaxation moved far from the starting structure.", "The crystal's relaxation began in space group R3 with 36 atoms in the primitive cell, and didn't keep that symmetry.", "The magnetic order is undecided, since the lowest states are too close to rank with confidence.", "The ground state's band edges weren't searched for again with spin–orbit coupling, so its gap with that may be too wide."]}, "run_times": {"this_property": ["Our DFT code, r²SCAN+U single point with density of states (36 atoms, 4×4×4 k-mesh, 8×8×8 k-mesh for the density of states, spin-polarised): 12 min on 16 vCPUs (AMD EPYC)."]}}